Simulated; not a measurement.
{"formula": "Gd2C3", "space_group": "I-43d", "property": "Mössbauer parameters", "of": {"nucleus": "155Gd"}, "method": {"name": "r²SCAN", "program": "dft", "known_error": "In our tests its isomer shifts missed 17 measured ones by 0.02 mm/s on average, of a range of 0.7."}, "notes": ["The parameters are for atoms at rest. Velocities are for the γ ray of 86.5 keV. The coupling is eQVzz, for the ground level's tabulated quadrupole moment Q of +1270 mb (Stone, IAEA, INDC(NDS)-0833, 2021).", "The isomer shift is against a source in SmPd₃, from the density at the nucleus by a straight line that is fitted to the measured shifts of 17 sites. Thirteen of those sites are in closely related silicides, and none is in an oxide. In our tests on three metals, Vzz was 0.4 to 1.6 times the measured one.", "Spin–orbit coupling is left out, which can move the gradients at and beside Gd. In our tests it moved some heavy elements' by next to nothing, and Bi's in Bi₂Se₃ by over half.", "The gradients are those of the magnetic state, whose order, uneven filling of the orbitals or slight distortion can give a site a gradient or an asymmetry that the structure's symmetry forbids.", "The remaining notes are on the crystal's structure and ground state.", "r²SCAN can choose the wrong magnetic order in a metal."], "values": {"sites": {"Gd": {"isomer_shift_mm_per_s": 0.55, "quadrupole_coupling_mm_per_s": -5.21, "Vzz_1e21_V_per_m2": -11.8, "asymmetry": 0, "Vzz_axis": "along ⟨111⟩"}}}, "structure": {"cell": {"a": 8.344}, "sites": [["Gd", "16c", 0.0514, 0.0514, 0.0514], ["C", "24d", 0.2956, 0, 0.25]], "relaxed_in": "r²SCAN", "starting_structure": "a calculated one from the Materials Project"}, "ground_state": {"method": "r²SCAN", "program": "dft", "energy_above_hull_meV_per_atom": 23, "magnetic_order": "antiferromagnetic"}, "notes_on_the_results": {"notes": ["No hyperfine field is given, since in our tests at Eu and Gd its contact part was 3 to 8 times the whole measured field."]}, "run_times": {"this_property": ["r²SCAN single point with electric field gradients, 2 runs (20 atoms, spin-polarised): 47 s (7×7×7 k-mesh) and 82 s (9×9×9 k-mesh) on 16 vCPUs (AMD EPYC)."]}}